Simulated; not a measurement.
{"material": "amorphous C₇₈H₂₂ at 2.362 g/cm³", "family": "covalent amorphous films", "design": {"base": "C", "second": "H", "second_percent": 22, "third": null, "third_percent": 0, "fourth": null, "fourth_percent": 0, "packing": 79}, "nominal_atomic_percent": {"C": 78.0, "H": 22.0}, "method": "One cell of this glass, which learned potentials quenched from the melt and DFT then relaxed. One cell's values scatter about the glass's. Springs hindered gas molecules from forming while it was hot, and where there is Si they also hinder any O from bonding to C or H. The density is an input. So fast a quench leaves far more dangling bonds than a real film has, and the composition may really crystallise or unmix. VASP then calculated the cells in r²SCAN+rVV10 at one k-point, without spin. A cell counts as relaxed if no force is over 0.15 eV/Å. A learned potential proposes how the ions follow a strain or a field, and directions in which it slides are pinned. That can leave one cell's modulus a fifth too high. The moduli are Voigt's averages, an upper bound. Neighbours are counted within 0.4 Å of the sum of their covalent radii but not across four-membered rings, and their means are over the atoms other than hydrogen. The mean bond length averages each kind of bond's median, and leaves out bonds to hydrogen. The formation energy is from the elements' crystals and molecules, whose runs had their own cutoff and k-meshes, with no correction. The electrons' responses are plain r²SCAN's. The spectrum is of independent electrons on a finer mesh, with the empty bands raised by HSE06's shift. The index is at 633 nm, from ε∞ in a finite field, with that spectrum's dispersion. A defect's absorption can pull a cell's index below √ε∞.", "check_against_measurements": {"summary": "Against measurements on deposited films, at their measured densities, this method's mean error, and its root-mean-square error in a change, were: Young's modulus 15% high and 31% (9 cases, and 4 with no value); index 31% high and 76% (10 cases, and 7 with no value); dielectric constant κ 4% low and 23% (13 cases, and 1 with no value). Over amorphous materials of all sorts, they were 1% high and 2% for 50 bond lengths, and 1% high and 13% for 53 coordination numbers. The index did no better than predicting no change. No formation energy or thermal conductivity was compared.", "properties": {"Young's modulus": {"bar": "missed, with an error in a change of 31%, against a bar of 22% and 143% for predicting no change", "least_change_taken_as_resolved": "37%"}, "dielectric constant κ": {"bar": "missed, with an error in a change of 23%, against a bar of 15% and 40% for predicting no change", "least_change_taken_as_resolved": "27%"}, "mean bond length": {"bar": "missed, with an error in a change of 2.7% among films, against a bar of 2% and 22% for predicting no change", "least_change_taken_as_resolved": "4%"}, "mean coordination number": {"bar": "missed, with an error in a change of 13% (15% among films), against a bar of 10% and 69% for predicting no change", "least_change_taken_as_resolved": "17%"}}, "failed": {"refractive index": "an error in a change of 76%, against a bar of 3.5% and 18% for predicting no change"}}, "atoms_in_the_cell": {"C": 92, "H": 26}, "density_g_per_cm3": 2.362, "youngs_modulus_gpa": 313.977, "mean_coordination": 3.37, "mean_bond_length_angstrom": 1.485, "formation_energy_ev_per_atom": 0.337, "pressure_gpa": 4.144, "bulk_modulus_gpa": 209.662, "shear_modulus_gpa": 125.55, "hse06_gap_between_levels_at_gamma_ev": 0.589, "failures": ["It gave no response to a field. The electrons didn't reach self-consistency."], "structure_from_the_learned_potential": {"cubic_cell_side_angstrom": 9.265, "positions_angstrom": {"C": [[4.431, 9.169, 8.194], [7.468, 5.833, 3.608], [6.044, 5.647, 3.503], [8.362, 5.153, 7.083], [6.091, 1.795, 7.721], [8.056, 5.363, 0.216], [1.856, 2.183, 6.612], [4.286, 7.416, 5.275], [4.164, 2.327, 6.149], [0.433, 7.211, 3.299], [1.383, 0.026, 2.109], [2.257, 1.312, 3.035], [6.445, 8.037, 6.244], [6.057, 4.789, 5.826], [4.65, 0.657, 3.525], [3.17, 7.488, 4.265], [6.887, 2.818, 1.324], [2.08, 6.023, 0.373], [2.595, 8.829, 4.525], [6.387, 9.219, 0.136], [1.539, 7.661, 2.27], [0.064, 8.598, 3.996], [1.893, 0.384, 0.704], [8.143, 8.758, 1.675], [7.451, 7.601, 2.05], [2.187, 5.364, 8.36], [9.263, 0.683, 8.075], [5.583, 8.118, 0.645], [8.758, 1.478, 3.069], [8.348, 6.593, 2.638], [0.177, 1.842, 4.332], [0.46, 7.805, 9.156], [2.026, 8.796, 7.485], [3.57, 3.243, 5.236], [8.303, 6.108, 8.214], [5.64, 9.153, 4.219], [3.171, 5.156, 3.665], [8.796, 3.944, 0.302], [0.154, 5.683, 5.097], [7.856, 2.682, 0.155], [5.418, 4.858, 4.574], [0.093, 4.406, 1.663], [5.445, 8.187, 5.247], [7.366, 5.161, 5.951], [5.083, 1.696, 2.608], [3.267, 0.543, 3.795], [4.211, 2.552, 1.926], [0.428, 5.383, 6.441], [1.212, 8.944, 4.939], [5.31, 6.297, 2.495], [2.269, 1.84, 0.593], [8.876, 1.976, 5.724], [6.073, 3.914, 1.005], [5.584, 2.002, 6.322], [5.662, 0.615, 8.385], [3.869, 6.62, 6.341], [3.078, 7.387, 2.719], [8.841, 8.525, 7.092], [3.189, 1.554, 6.792], [4.444, 8.073, 9.118], [6.944, 2.726, 8.212], [1.686, 5.571, 6.995], [2.657, 6.027, 6.068], [6.986, 0.197, 4.001], [3.718, 6.045, 2.456], [2.407, 6.243, 4.623], [1.003, 6.298, 4.271], [3.147, 5.539, 1.175], [6.581, 5.065, 0.401], [9.243, 0.101, 2.612], [0.982, 6.873, 0.936], [8.535, 1.31, 0.062], [7.645, 0.257, 0.621], [3.25, 4.447, 8.475], [8.043, 5.531, 4.803], [2.745, 2.295, 1.97], [0.589, 1.304, 6.736], [4.681, 3.629, 1.177], [6.456, 1.916, 2.342], [1.507, 1.991, 4.156], [3.752, 4.486, 0.503], [3.297, 0.332, 7.455], [2.094, 2.883, 5.226], [1.125, 9.078, 8.771], [8.033, 8.779, 4.698], [7.762, 8.45, 6.041], [7.338, 1.249, 3.166], [0.934, 9.079, 6.391], [8.995, 5.872, 1.415], [6.069, 7.298, 1.728], [4.099, 4.316, 4.47], [8.865, 7.399, 8.151]], "H": [[6.895, 3.65, 7.68], [1.483, 3.78, 5.17], [2.852, 9.12, 0.684], [1.778, 2.99, 7.349], [3.069, 1.961, 9.139], [3.652, 8.165, 2.234], [6.214, 2.684, 5.768], [1.146, 4.228, 1.806], [2.28, 7.747, 7.483], [5.883, 5.734, 9.189], [8.823, 3.031, 5.996], [4.365, 6.582, 7.294], [6.19, 7.543, 7.17], [8.789, 4.048, 2.518], [1.463, 2.477, 0.249], [2.272, 3.242, 2.181], [5.705, 1.03, 5.859], [2.359, 4.558, 3.273], [9.001, 2.232, 2.332], [0.09, 1.381, 0.757], [3.603, 3.815, 7.685], [5.453, 4.491, 6.669], [0.358, 3.91, 8.856], [7.874, 1.592, 5.804], [8.377, 4.166, 7.518], [3.667, 7.329, 9.191]]}}, "structure_relaxed_by_dft": {"cubic_cell_side_angstrom": 9.265, "positions_angstrom": {"C": [[4.444, 9.162, 8.18], [7.467, 5.836, 3.612], [6.055, 5.621, 3.49], [8.346, 5.164, 7.091], [6.097, 1.809, 7.72], [8.061, 5.378, 0.237], [1.86, 2.18, 6.595], [4.281, 7.412, 5.289], [4.173, 2.325, 6.148], [0.417, 7.23, 3.31], [1.397, 0.044, 2.115], [2.246, 1.289, 3.018], [6.438, 8.047, 6.264], [6.042, 4.803, 5.837], [4.654, 0.64, 3.513], [3.177, 7.473, 4.265], [6.886, 2.835, 1.349], [2.073, 6.031, 0.376], [2.61, 8.84, 4.545], [6.398, 9.215, 0.123], [1.542, 7.667, 2.282], [0.056, 8.594, 3.984], [1.888, 0.393, 0.698], [8.163, 8.755, 1.655], [7.451, 7.604, 2.049], [2.165, 5.345, 8.372], [9.263, 0.696, 8.068], [5.595, 8.118, 0.635], [8.758, 1.477, 3.062], [8.361, 6.6, 2.649], [0.187, 1.837, 4.327], [0.423, 7.823, 9.196], [2.025, 8.786, 7.506], [3.582, 3.249, 5.228], [8.281, 6.124, 8.227], [5.638, 9.13, 4.208], [3.178, 5.136, 3.649], [8.787, 3.952, 0.302], [0.143, 5.7, 5.109], [7.855, 2.695, 0.168], [5.419, 4.87, 4.571], [0.078, 4.4, 1.675], [5.443, 8.172, 5.25], [7.352, 5.174, 5.965], [5.077, 1.683, 2.615], [3.267, 0.536, 3.81], [4.208, 2.536, 1.911], [0.417, 5.368, 6.448], [1.214, 8.889, 4.942], [5.326, 6.249, 2.441], [2.245, 1.854, 0.584], [8.889, 1.992, 5.716], [6.065, 3.905, 1.011], [5.601, 2.006, 6.314], [5.682, 0.61, 8.371], [3.869, 6.602, 6.357], [3.09, 7.382, 2.729], [8.846, 8.513, 7.088], [3.198, 1.558, 6.796], [4.458, 8.061, 9.105], [6.958, 2.73, 8.199], [1.664, 5.562, 7.006], [2.645, 6.026, 6.088], [6.982, 0.19, 4.008], [3.721, 6.03, 2.448], [2.397, 6.25, 4.639], [1.0, 6.32, 4.295], [3.142, 5.538, 1.171], [6.567, 5.085, 0.41], [9.252, 0.115, 2.604], [0.974, 6.871, 0.96], [8.544, 1.331, 0.068], [7.664, 0.258, 0.607], [3.24, 4.441, 8.47], [8.038, 5.543, 4.815], [2.746, 2.289, 1.955], [0.602, 1.3, 6.716], [4.677, 3.621, 1.175], [6.454, 1.93, 2.374], [1.511, 2.013, 4.134], [3.764, 4.502, 0.488], [3.303, 0.334, 7.46], [2.105, 2.896, 5.211], [1.119, 9.092, 8.773], [8.031, 8.773, 4.705], [7.763, 8.441, 6.046], [7.334, 1.244, 3.176], [0.94, 9.038, 6.401], [8.992, 5.873, 1.442], [6.088, 7.289, 1.715], [4.1, 4.306, 4.449], [8.849, 7.405, 8.166]], "H": [[6.974, 3.607, 7.594], [1.5, 3.799, 5.173], [2.855, 9.141, 0.682], [1.748, 2.996, 7.324], [3.034, 1.992, 9.115], [3.663, 8.152, 2.222], [6.232, 2.685, 5.755], [1.129, 4.203, 1.836], [2.296, 7.739, 7.539], [5.866, 5.731, 9.161], [8.889, 3.054, 5.996], [4.393, 6.527, 7.296], [6.173, 7.57, 7.2], [8.741, 4.042, 2.515], [1.424, 2.487, 0.261], [2.294, 3.244, 2.18], [5.736, 1.037, 5.849], [2.348, 4.55, 3.27], [8.975, 2.25, 2.334], [0.092, 1.396, 0.764], [3.602, 3.811, 7.678], [5.439, 4.493, 6.682], [0.343, 3.935, 8.847], [7.871, 1.647, 5.784], [8.372, 4.182, 7.531], [3.67, 7.329, 9.192]]}}, "run_times": ["melt and quenches on learned NEPs in LAMMPS, and an anneal on PET-MAD-S 1.6, 6 runs (118 to 119 atoms): 8,725 to 8,831 s each on 4 vCPUs (AMD EPYC).", "r²SCAN+rVV10 relaxation in VASP, 6 runs (118 to 119 atoms): 269 to 515 s each on 16 vCPUs (AMD EPYC, Intel Xeon).", "r²SCAN response to a field in VASP, with no result, 2 runs: 39 to 5,565 s each on 16 vCPUs (AMD EPYC, Intel Xeon).", "r²SCAN+rVV10 elastic constants in VASP, 6 runs (118 to 119 atoms): 568 to 1,005 s each on 16 vCPUs (AMD EPYC, Intel Xeon).", "HSE06 levels in VASP, 4 runs (118 atoms): 60 to 506 s each on 16 vCPUs (AMD EPYC).", "r²SCAN optical spectrum in VASP, 4 runs (118 atoms): 267 to 512 s each on 16 vCPUs (AMD EPYC).", "r²SCAN response to a field in VASP, 2 runs (118 atoms): 1,369 to 1,785 s each on 16 vCPUs (AMD EPYC, Intel Xeon).", "r²SCAN+rVV10 force constants in VASP (118 atoms): 422 s on 16 vCPUs (Intel Xeon).", "a step, with no result: 9,843 s on 16 vCPUs (AMD EPYC)."]}